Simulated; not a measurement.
{"formula": "La5InGe2", "space_group": "I4/mcm", "property": "plasma frequency and Fermi velocity", "method": {"name": "r²SCAN", "program": "The DFT code and BoltzTraP2 26.3.1", "known_error": "In our tests on 28 metals, its plasma frequencies missed the measured ones by 13% in the median and were mostly too high, most of all in the magnets Fe and FeSn, at 1.7 and 2.6 times the measured."}, "notes": ["BoltzTraP2 interpolated the bands from 301 irreducible k-points. The sums over the Fermi surface are at 300 K, without spin–orbit coupling. The plasma frequency is Drude's, unscreened. All electrons are taken to have one mean free path λ, which isn't calculated. Correlations that make electrons heavier are left out.", "These are the figures of the magnetic order that is given, and can change much with that order."], "caution": "The crystal's structure or ground state is in some doubt; see the notes after the results.", "values": {"plasma_frequency_eV": 1.27, "rms_fermi_velocity_1e5_m_per_s": 1.5, "resistivity_times_mean_free_path_1e-16_ohm_m2": 52.0, "lowest_plasma_frequency_eV": 1.22, "highest_plasma_frequency_eV": 1.29, "resistivity_times_mean_free_path_along_best_axis_1e-16_ohm_m2": 50.7, "resistivity_times_mean_free_path_along_worst_axis_1e-16_ohm_m2": 54.8, "spin_polarisation_of_current_percent": 11}, "structure": {"cell": {"a": 8.364, "c": 14.584}, "sites": [["La", "4c", 0, 0, 0], ["La", "16l", 0.1611, 0.6611, 0.1393], ["In", "4a", 0, 0, 0.25], ["Ge", "8h", 0.3549, 0.8549, 0]], "relaxed_in": "r²SCAN", "starting_structure": "a calculated one from the Alexandria database"}, "ground_state": {"method": "r²SCAN", "program": "dft", "energy_above_hull_meV_per_atom": 21, "magnetic_order": "ferromagnetic", "kind_of_order_is_decided_in_this_method": false}, "notes_on_the_results": {"notes": ["The plasma frequency is 1.29 eV in the ab plane and 1.22 along c, with a root mean square of 1.27.", "The resistivity times λ is 50.7 × 10⁻¹⁶ Ω m² in the ab plane and 54.8 along c, with a harmonic mean of 52.0.", "The mean plasma frequency is 0.94 eV for the majority spin and 0.85 eV for the minority spin, which add in squares. In these sums the two spins have 0.70 and 0.18 states per eV and atom, with root-mean-square velocities of 1.25 and 2.23 × 10⁵ m/s. With one relaxation time, the current's spin polarisation is 11%, in favour of the majority spin.", "The remaining notes are on the crystal's structure and ground state.", "DFT often gives a metal weak moments that the real one lacks, so this one's may not be real."]}, "run_times": {"this_property": ["r²SCAN single point with band energies, 7 runs (16 atoms, 200 k-points, spin-polarised): from 40 s (bands at 22 k-points) to 3.7 min (bands at 320 k-points) on 16 vCPUs (AMD EPYC), summing to 14 min.", "BoltzTraP2, band interpolation and Boltzmann transport, 4 runs (16 atoms, 25 bands): from 4 s (22 irreducible k-points) to 7 s (301 irreducible k-points) on 4 vCPUs (AMD EPYC), summing to 19 s.", "Together these used 3.7 vCPU-hours."]}}